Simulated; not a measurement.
{"formula": "Mn2RhSn", "space_group": "F-43m", "property": "magnetic ground state among collinear orders", "method": {"name": "r²SCAN", "program": "dft", "known_error": "On metals of V to Ni other than oxides and halides in our tests, it told rightly whether a magnet has a net moment or is an antiferromagnet in 82 of 96, made strong magnets' net moments 14% too large on average, and gave moments to 13 of 22 that have no magnetic order. Its competing phases and elements may have used any of our builds. Put on one zero, their energies agreed within 0.13 meV per atom in nine of ten, but about one magnetic run in fifty ended in another state."}, "notes": ["The moments are spins alone, and a site's is that within a sphere whose radius is about 0.4 of its atom's shortest bond.", "A label such as Mn1 counts that element's sites, in the structure's order.", "The values with spin–orbit coupling rest on a further run, with no atom moved and the spins started along c. All the others leave it out.", "Moments that are too large can reverse the polarisation's sign, as they do in iron.", "In our tests r²SCAN made most magnetic metals' net moments too large, a few by over half. A weak moment can be several times too large, and even a large one may not be real.", "r²SCAN's large moments on Mn made several metals' volumes over 5% too large in our tests."], "caution": "Some of these results are doubtful; see the notes after them.", "values": {"magnetic_order": "ferrimagnetic", "kind_of_order_is_decided_in_this_method": true, "net_moment_μB_per_formula_unit": 0.27, "magnetisation_T": 0.05, "site_moments_μB": {"Mn1": -3.82, "Mn2": 4.0, "Sn": 0.03}, "spin_polarisation_at_fermi_level_percent": -21, "with_spin_orbit": {"sizes_of_spin_moments_μB": {"Mn": {"from": 3.82, "to": 3.99}}, "net_spin_moment_μB_per_formula_unit": 0.26}, "without_it_on_the_same_k_points": {"sizes_of_spin_moments_μB": {"Mn": {"from": 3.82, "to": 4.0}}, "net_spin_moment_μB_per_formula_unit": 0.26}, "list_of_orders": [{"order": "the ground state's order (spins opposed in all of the Mn1–Mn2 pairs at 2.75 Å, none of the Mn1–Mn1 pairs at 4.50 Å and none of the Mn2–Mn2 pairs at 4.50 Å)", "energy_meV_per_magnetic_atom": -69}, {"order": "spins opposed in 3/4 of the Mn1–Mn2 pairs at 2.75 Å, half of the Mn1–Mn1 pairs at 4.50 Å and half of the Mn2–Mn2 pairs at 4.50 Å", "energy_meV_per_magnetic_atom": -44}, {"order": "spins opposed in half of the Mn1–Mn2 pairs at 2.75 Å, 2/3 of the Mn1–Mn1 pairs at 4.50 Å and none of the Mn2–Mn2 pairs at 4.50 Å", "energy_meV_per_magnetic_atom": -34}, {"order": "parallel spins", "energy_meV_per_magnetic_atom": 0}]}, "measured": ["Measured on Mn2RhSn (inverse tetragonal Heusler, I-4m2): saturation moment per atom 0.4925 μB (1.8 K, SQUID magnetometry)."], "structure": {"cell": {"a": 6.317}, "sites": [["Mn", "4a", 0, 0, 0], ["Mn", "4c", 0.25, 0.25, 0.25], ["Rh", "4b", 0.5, 0.5, 0.5], ["Sn", "4d", 0.75, 0.75, 0.75]], "relaxed_in": "r²SCAN", "starting_structure": "a calculated one from the Alexandria database"}, "ground_state": {"method": "r²SCAN", "program": "dft", "energy_above_hull_meV_per_atom": 32}, "notes_on_the_results": {"notes": ["By their coarse meshes of k-points, the list's energies can be several meV off.", "The polarisation is averaged over about 0.1 eV, and is negative since it favours the minority spin.", "In a separate calculation of its elastic constants at 0 K, a strain lowered the structure's energy, so it came out mechanically unstable. These values are for it undistorted.", "The crystal lies 32 meV per atom above another structure of this formula, one from our own calculations in space group I-4m2.", "Spins are opposed in all of the Mn1–Mn2 pairs at 2.74 Å.", "This is the lowest state found from eight collinear starts. The list's distances and energies, per Mn, are from rougher runs with fewer k-points, on the structure relaxed from parallel spins. With the two compared states relaxed and with the full k-points, this state lies 73 meV per Mn below parallel spins. The list leaves out further states, from −8.2 up."]}}